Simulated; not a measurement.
{"step": "CH3OH* → CH3O* + H*", "covered_by": "(MeCp)*, 3 in the cell, or 1.6 a nm²", "abbreviations": {"MeCp": "methylcyclopentadienyl, C6H7"}, "face": "Ir(211)", "about": "Part of a network of reactions for the thermal atomic layer deposition of Ir on itself. The slab was cut from the crystal at rev-vdW-DF2's lattice (a = 3.859 Å), and is 8.5 Å thick, with its lowest 50% of atoms held. It has (111) terraces three atoms wide, between (100) steps. In rev-vdW-DF2's tests of this slab with Cl, CO and an adatom, a finer k-mesh than the energies' moved an energy of adsorption by up to 0.008 eV (0.4%), a wider cell (where the site was the same) by 0.009 eV (0.5%), and more held layers by 0.02 eV (1.2%), where the percentages are of those energies' mean size.", "method": "Plane-wave PAW DFT in our DFT code. rev-vdW-DF2 made the structures and vibrations, from starts that learned potentials proposed, and r²SCAN+rVV10, optB88-vdW and RPBE are single points on those structures. optB88-vdW is close kin to rev-vdW-DF2, so their agreement shows little. RPBE has no dispersion, so it binds large fragments too weakly, to the slab and to each other. A star marks what is adsorbed. Energies are electronic, with no zero-point energy unless they say so. PET-MAD ran with D3 dispersion. The slab is Ir120, with its lowest 60 atoms held, in a cell of 1.82 nm² by 25 Å, with a dipole correction. Its k-mesh is 2×2 shifted for structures and 2×2 shifted for energies, which are extrapolated from a Gaussian smearing of 0.2 eV. Each energy had a search for lower electronic states. rev-vdW-DF2's also tested for a magnet, and the other methods have spin only where it found one. In a bond or a structure the slab's atoms are marked (s) and the layer's (l), and z is from the slab's highest atom under the layer alone. Atoms count as bonded within 1.22 times the sum of their covalent radii plus 0.1 Å, and hollows of different stacking aren't told apart. Wavenumbers are with the slab held still, so by the reduced mass the stretch of a bond to one of its atoms is too low, by up to about half where that atom is much the lighter. The layer is held still too, so the stretch of a heavy atom's bond to one of its light atoms can be several times too low. The layer's copies are spectators, and whatever the equation names is added to them. Every structure has that same count, which stay whole on the slab but are arranged anew, and its energy is taken against the layer alone, as its own search arranged it, which needn't be the lowest way. What is added can squeeze the spectators into the rest of a small cell, which can cost more than on a wide face at this coverage. Only a metal atom that is added, bare or in a complex, may bond to spectators, and not if one of its ligands is their like. Any other bond to one counts as another species, and so as another step. Whether such a layer would form, or last at a process's temperature, isn't tested here. Each reactant and product is at its lowest found, in a cell of its own with the whole layer.", "the_layer_alone_in_rev-vdW-DF2": {"copies_by_their_bonds": {"C to 1 Ir (×5)": 2, "C to 1 Ir (×4)": 1}}, "search": "The learned potential PET-MAD began 18 scans and 40 guesses with the bonds half made, tried tops in 64 further arrangements of the spectators, and refined the lowest. DFT tried 3 of its lowest paths, and a lower one may exist. Moves between sites, of the spectators too, are taken to be faster than the step.", "known_errors": ["Against 15 barriers of small molecules on Ru, Rh, Ir and NiAl, derived from measurements (three are those of functionals that match molecular beams, one of them RPBE), the mean absolute error was 0.41 eV (46% of the mean size) in rev-vdW-DF2, 0.50 (55%) in r²SCAN+rVV10, 0.35 (39%) in optB88-vdW and 0.16 (18%) in RPBE. On average rev-vdW-DF2 put the 7 from the gas 0.56 eV (77%) too low, the 5 splittings on the surface 0.29 eV (31%) too low and the 3 recombinations 0.28 eV (22%) too high. In rev-vdW-DF2, 29 differences between them of over 0.2 eV (0.87 on average) were 58% off, and 86% had the right sign. So rev-vdW-DF2 missed our pass mark (0.2 eV and 25%, with differences under 50% off and 85% right in sign). RPBE met it. Trends between faces are barely tested. No measured case had a halogen, a precursor or a large ligand, or was on Mo or a silicide.", "That check is of clean faces. Among spectators only two values were checked, water's binding among O on Ru and CO's barrier to burning among O on Rh (with 0.44 of a layer, against the measured 0.5), and the mean absolute error was 0.18 eV (20% of the mean size) in rev-vdW-DF2, 0.33 (37%) in r²SCAN+rVV10, 0.18 (21%) in optB88-vdW and 0.27 (30%) in RPBE. These are too few for a pass.", "A lower arrangement may exist. A fragment that is no step's reactant has seldom had such a start.", "Of 161 random states and tops on covered faces, a search twice as long from another seed found one lower by over 0.1 eV for 29 (18%), by 1.12 eV at most, and only a higher one for 25. It found one for 1 of the 2 that had none.", "In 14 random cases with no spin in the narrower cells, VASP's r²SCAN+rVV10 gave the saddles' heights over their two ends within 0.008 eV of this program's on average (1.0% of their mean size), and 0.04 eV at worst."], "outcome": "The top is a saddle that was converged on DFT's forces, with a negative curvature along its mode. DFT relaxations from its two sides gave the structures before and after it. Those could stop at 0.05 eV/Å, so either may be a shelf and no true minimum.", "top_above_the_reactants_eV": {"covered": {"rev-vdW-DF2": 0.44, "r²SCAN+rVV10": 0.5, "optB88-vdW": 0.46, "RPBE": 0.45, "range": "0.06 eV, 13% of their mean size (0.06 eV without RPBE)"}, "clean": {"rev-vdW-DF2": 0.55, "r²SCAN+rVV10": 0.63, "optB88-vdW": 0.57, "RPBE": 0.58}}, "top_above_the_free_molecule_eV": {"covered": {"rev-vdW-DF2": -0.35, "r²SCAN+rVV10": -0.47, "optB88-vdW": -0.37, "RPBE": 0.38, "range": "0.85 eV, 217% of their mean size (0.12 eV without RPBE)", "signs": "differ, but only by RPBE's"}, "clean": {"rev-vdW-DF2": -0.36, "r²SCAN+rVV10": -0.48, "optB88-vdW": -0.36, "RPBE": 0.31}}, "top_above_the_products_eV": {"covered": {"rev-vdW-DF2": 1.2, "r²SCAN+rVV10": 1.37, "optB88-vdW": 1.19, "RPBE": 1.12, "range": "0.25 eV, 20% of their mean size (0.18 eV without RPBE)"}, "clean": {"rev-vdW-DF2": 1.32, "r²SCAN+rVV10": 1.5, "optB88-vdW": 1.32, "RPBE": 1.27}}, "reaction_energy_eV": {"covered": {"rev-vdW-DF2": -0.75, "r²SCAN+rVV10": -0.86, "optB88-vdW": -0.74, "RPBE": -0.68, "range": "0.18 eV, 24% of their mean size (0.12 eV without RPBE)", "signs": "agree"}, "clean": {"rev-vdW-DF2": -0.77, "r²SCAN+rVV10": -0.87, "optB88-vdW": -0.75, "RPBE": -0.69}}, "rise_of_the_top_from_the_clean_face_eV": {"rev-vdW-DF2": 0.01, "r²SCAN+rVV10": 0.02, "optB88-vdW": -0.01, "RPBE": 0.06, "range": "0.07 eV, of values near zero (0.03 eV without RPBE)", "signs": "too near zero to tell"}, "rates": {"about": "By transition-state theory, at kT/h over the highest in free energy of the top and the two sides, with no tunnelling, diffusion or count of equivalent paths. Where two fragments meet, a constant is per site, and is to be multiplied by both coverages. The adsorbate's atoms vibrate harmonically on a rigid slab, with imaginary modes and those under 50 cm⁻¹ raised to that, which understates the entropy of what is loosely bound. They leave out the layer's own vibrations and the entropy of its arrangements.", "°C": [200, 300, 400], "forward": {"rev-vdW-DF2_zero_point_change_to_the_top_eV": -0.2, "rev-vdW-DF2_prefactor_over_the_top_at_300_°C_per_s": "4.3e+12", "log10_rate_constant_per_s": {"rev-vdW-DF2": [9.9, 10.4, 10.8], "r²SCAN+rVV10": [9.3, 9.9, 10.4], "optB88-vdW": [9.8, 10.3, 10.7], "RPBE": [9.9, 10.4, 10.8], "range": [0.6, 0.5, 0.4], "range_without_RPBE": [0.6, 0.5, 0.4]}}, "backward": {"rev-vdW-DF2_zero_point_change_to_the_top_eV": -0.06, "rev-vdW-DF2_prefactor_over_the_top_at_300_°C_per_s": "1.8e+13", "log10_rate_constant_per_s": {"rev-vdW-DF2": [1.1, 3.3, 4.8], "r²SCAN+rVV10": [-0.7, 1.8, 3.6], "optB88-vdW": [1.2, 3.3, 4.9], "RPBE": [1.9, 3.9, 5.4], "range": [2.6, 2.1, 1.8], "range_without_RPBE": [1.9, 1.5, 1.3]}}, "from_the_gas": {"about": "Of an ideal gas that is trapped at every collision, and then either leaves or takes this step, on 15 sites a nm². It assumes a free way to where the path begins, which may be a ready hole in the layer, so the real chance may be orders of magnitude lower.", "collisions_per_site_and_s_at_10_Pa": [14000.0, 13000.0, 12000.0], "log10_chance_per_collision_if_the_way_in_is_free": {"rev-vdW-DF2": [0.0, -0.1, -0.3], "r²SCAN+rVV10": [0.0, 0.0, 0.0], "optB88-vdW": [0.0, -0.1, -0.2], "RPBE": [-6.4, -5.8, -5.4], "range": [6.4, 5.8, 5.4], "range_without_RPBE": [0.0, 0.1, 0.3]}}}, "in_rev-vdW-DF2": {"apart": {"CH3OH*": "O to 1 Ir", "CH3O*": "O to 2 Ir", "H*": "H to 2 Ir"}, "along_the_path": {"before": {"eV_against_the_top_on_the_structures_mesh": -0.41, "parting_O5–H6_Å": 0.98, "bonded": "O to 1 Ir"}, "top": {"eV_against_the_top_on_the_structures_mesh": 0.0, "parting_O5–H6_Å": 1.36, "bonded": "O to 1 Ir; H to 1 Ir"}, "after": {"eV_against_the_top_on_the_structures_mesh": -0.78, "parting_O5–H6_Å": 3.22, "bonded": "O to 1 Ir; H to 1 Ir"}}, "at_the_top": {"bonds_to_the_slab_Å": {"O5–Ir(s)": [2.11], "H6–Ir(s)": [1.79]}, "own_bonds_Å": {"C1–H2": 1.1, "C1–H3": 1.1, "C1–H4": 1.1, "C1–O5": 1.43}, "bader_charge_e": -0.2, "bader_charges_e": {"C1": 0.46, "H2": 0.02, "H3": 0.01, "H4": 0.01, "O5": -0.94, "H6": 0.24}, "work_function_eV": {"the_layer_alone": 4.12, "with_it": 4.1}, "wavenumbers_cm-1": "1124i 58 115 167 196 225 391 772 959 1067 1128 1136 1402 1418 1428 2888 2954 2978", "to_the_nearest_spectators_Å": ["H4–H(l) 2.40", "H2–H(l) 2.90", "H2–H(l) 4.46"], "structure_Å": "C1 0.00 0.00 2.34; H2 0.54 0.79 1.79; H3 0.02 0.22 3.42; H4 0.50 -0.96 2.14; O5 -1.37 -0.07 1.93; H6 -1.75 1.12 1.38; Ir(s) -1.73 -0.66 -0.06; Ir(s) -2.34 1.97 -0.08; H(l) -0.22 -3.21 2.57; H(l) 3.36 0.37 2.34; H(l) 2.34 4.86 2.11"}}, "notes": ["Some of the clean face's values are from a cell of another width."], "doubts": ["The barrier to getting through the layer from the gas has no estimate here, and may be what limits this step."], "run_times": ["a search for a fragment's layers with the learned potential PET-MAD (224 atoms): 5,634 s on 16 vCPUs (AMD EPYC).", "anneals by molecular dynamics, and relaxations with a learned potential, and not DFT (159 atoms): 67 s on one shared H100.", "relaxations with a learned potential, and not DFT (159 atoms): 1 s on one shared H100.", "rev-vdW-DF2 relaxation of a slab in our DFT code, 4 runs (159 atoms): 487 to 920 s each on 16 vCPUs (AMD EPYC).", "rev-vdW-DF2 single point on a slab in our DFT code, with a search for lower electronic states, 4 runs (159 to 165 atoms): 77 to 511 s each on 16 vCPUs (AMD EPYC).", "a search for a fragment's poses with the learned potential PET-MAD (126 atoms): 439 s on 16 vCPUs (AMD EPYC).", "a search for a step's saddles with the learned potential PET-MAD, 2 runs (126 to 165 atoms): 676 to 1,150 s each on 16 vCPUs (AMD EPYC, Intel Xeon).", "a search for a fragment's poses among spectators with the learned potential PET-MAD (165 atoms): 688 s on 16 vCPUs (AMD EPYC).", "rev-vdW-DF2 search for a saddle and its ends in our DFT code, with the learned potential PET-MAD choosing the steps (165 atoms): 5,759 s on 16 vCPUs (Intel Xeon).", "r²SCAN+rVV10 single point on a slab in our DFT code, with a search for lower electronic states, 2 runs (159 to 165 atoms): 336 to 339 s each on 16 vCPUs (AMD EPYC, Intel Xeon).", "optB88-vdW single point on a slab in our DFT code, with a search for lower electronic states, 2 runs (159 to 165 atoms): 126 to 210 s each on 16 vCPUs (AMD EPYC, Intel Xeon).", "RPBE single point on a slab in our DFT code, with a search for lower electronic states, 2 runs (159 to 165 atoms): 68 to 82 s each on 16 vCPUs (AMD EPYC).", "rev-vdW-DF2 force constants of an adsorbate by finite differences in our DFT code (165 atoms): 3,181 s on 16 vCPUs (Intel Xeon)."]}